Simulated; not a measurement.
{"formula": "TaW", "space_group": "Cmmm", "property": "orbital make-up of the electronic states", "method": {"name": "r²SCAN, with Löwdin's projections of the states", "program": "our DFT code", "known_error": "In our tests on 61 crystals, our DFT code and VASP agreed within 0.05 eV on a centre and 1 point on a share nine times in ten, but another choice of orbitals often changes a share by 10 to 60% of itself, and typically moves a centre by 0.1 eV, or by 0.3 for an early metal's d and 0.7 for a metal's p."}, "notes": ["Our DFT code projects the states on free atoms' orbitals, made orthogonal by Löwdin's method, and our own script averages over energy, so counts and shares are approximate.", "A shell's centre is the mean energy of the middle 80% of its filled states, over all its element's atoms, and its marks are the means around their 10% and 90% points. Its count includes its share of the bonds, so a formally empty shell has one too.", "Energies are from the Fermi level, and states are counted down to −17 eV. A shell may have gaps between its marks, so its centre is a mean and needn't be a level. Weight in a distant band can pull a mark far out, and the centre too.", "Densities of states are of both spins, and are converged to about 5%, except beside narrow peaks and in dips. Those at the Fermi level are averaged over about 0.1 eV, so beside a steep edge they take in its tail.", "The rest of the states lies in shells that aren't named, such as most elements' outer s, or in no orbital, as between the atoms. Most metals' empty p shells aren't projected on, so their neighbours' counts and shares take in part of that weight.", "These states are calculated without spin–orbit coupling, which would split Ta 5d and W 5d."], "structure": {"cell": {"a": 3.226, "b": 4.607, "c": 4.518}, "sites": [["Ta", "2a", 0, 0, 0], ["W", "2c", 0.5, 0, 0.5]], "relaxed_in": "r²SCAN", "starting_structure": "a calculated one from the Materials Project"}, "values": {"filled_shells": {"Ta 5d": {"electrons_per_atom": 4.0, "centre_eV": -2.05, "lower_mark_eV": -4.3, "upper_mark_eV": -0.4}, "W 5d": {"electrons_per_atom": 5.0, "centre_eV": -2.22, "lower_mark_eV": -4.3, "upper_mark_eV": -0.6}}, "states_at_the_fermi_level_per_eV_per_atom": 0.76, "mean_states_per_eV_per_atom_in_ranges_from_the_fermi_level": {"−1.5 to 0 eV": 1.21, "−0.3 to 0 eV": 0.94, "0 to 0.3 eV": 0.58, "0 to 1.5 eV": 0.39}, "shares_at_the_fermi_level_percent": {"Ta 5d": 49, "W 5d": 35, "the rest": 15}, "states_at_the_fermi_level_per_eV_per_atom_of_its_element": {"Ta 5d": 0.74, "W 5d": 0.54}}, "ground_state": {"method": "r²SCAN", "program": "our DFT code", "energy_above_hull_meV_per_atom": 46, "magnetic_order": "none"}, "notes_on_the_results": {"notes": ["Within 1.5 eV of the Fermi level the density of states, per eV and atom and averaged over about 0.1 eV, is highest (1.53) at −0.90 eV. It stays above half of that from −2.48 to −0.03 eV. Within 1.5 eV of the Fermi level it is lowest (0.29) at +0.70 eV.", "The remaining notes are on the crystal's structure and ground state.", "The crystal lies 46 meV per atom above another structure of this formula, one from OQMD in space group Imma."]}, "run_times": {"this_property": ["Our DFT code, r²SCAN single point with density of states (2 atoms, 1,352 k-points, 9,375-point k-mesh for the density of states): 15 s on 4 vCPUs (AMD EPYC)."]}}